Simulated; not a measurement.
{"formula": "Mg2Pd3Sb2", "space_group": "R3m", "property": "optical response and colour of a metal", "method": {"name": "r²SCAN", "program": "dft", "known_error": "In our tests on 21 metals, its reflectance near 633 nm missed the measured one by 4 percentage points in the median, but by 19 to 28 in copper, TiN and AuAl₂, and in an earlier test by 38 in VN."}, "notes": ["The spectrum is that of independent particles, without local fields or spin–orbit coupling. The free electrons' damping isn't calculated, but taken as 0.1 eV. The transitions between bands are smeared by 0.1 eV, and their lifetimes, which would smooth peaks and dips, are left out.", "A reflectance is a flat surface's at normal incidence, and the colour is that of its mirror reflection in daylight. They and ε are means over polarisations. The film is free-standing and has that mean ε, and the sunlight is AM1.5G. The sphere is far smaller than the wavelength, and a value for a range is a mean over photon energy. The dip is the lowest clear local minimum from 390 to 750 nm, and its place is only rough.", "The lowest plasmon is taken as the first energy at which ε₁ rises through zero with an ε₂ under 2, or under 5 if that zero is sharp. The strongest peak of energy loss can lie far higher. Over 8 eV ε₁ often grazes zero, so the plasmon can be many eV wide, and another zero could have counted. Its energy hasn't been tested against measurement."], "values": {"unscreened_plasma_energy_of_free_electrons_eV": 5.25, "least_unscreened_plasma_energy_over_polarisations_eV": 5.17, "polarisation_of_plasmon_and_onset": "none, as they are those of the mean ε", "lowest_plasmon_eV": 14.79, "interband_onset_eV": null, "reflectance_percent": {"450 nm": 43, "550 nm": 34, "633 nm": 25, "650 nm": 26}, "permittivity_at_633_nm": {"ε1": 2.7, "ε2": 5.3}, "dip_in_reflectance": {"wavelength_nm": 630, "reflectance_percent": 25}, "interband_ε2": {"0.5 eV": 46, "0.75 eV": 23, "1 eV": 14, "1.25 eV": 9.4, "1.5 eV": 5.7, "2 eV": 5.2, "3 eV": 11, "5 eV": 6.8}, "colour_CIELAB": {"L*": 65, "a*": -8, "b*": -12, "C*": 14}, "sunlight_absorbed_by_an_opaque_piece_percent": 44, "daylight_through_a_10_nm_film_percent": 44, "width_of_hyperbolic_range_eV": 0.0, "absorption_of_a_small_sphere_in_water_um2_per_um3": {"400 to 700 nm": 17, "700 to 1350 nm": 13}, "mean_interband_ε2_from_800_to_2500_nm": 17}, "structure": {"cell": {"a": 4.542, "c": 22.038}, "sites": [["Mg", "3a", 0, 0, 0], ["Mg", "3a", 0, 0, 0.4896], ["Pd", "3a", 0, 0, 0.1221], ["Pd", "3a", 0, 0, 0.6198], ["Pd", "3a", 0, 0, 0.8716], ["Sb", "3a", 0, 0, 0.2485], ["Sb", "3a", 0, 0, 0.7434]], "relaxed_in": "r²SCAN", "starting_structure": "a calculated one from the Open Quantum Materials Database"}, "ground_state": {"method": "r²SCAN", "program": "dft", "energy_above_hull_meV_per_atom": 27, "magnetic_order": "none"}, "notes_on_the_results": {"notes": ["The free electrons' plasma energy is 5.25 eV (5.3 across c and 5.2 along c). The mean ε₁ first rises through zero at 1.82 eV, but with an ε₂ of 5.1 that is too damped to count as a plasmon. The lowest zero that is sharp, or has little loss, is the plasmon at 14.79 eV.", "Up to 8 eV, the mean ε₂ of the transitions between bands has local peaks of 14 at 2.6 eV and 7.6 at 7.0 eV. It is already over 1 at 0.3 eV, the lowest energy that is looked at, so no onset is given. A clear window, in which it stays under 1 just above the plasmon, is looked for only where the plasmon lies under 5 eV.", "Between 0.5 and 5 eV, a small sphere of it in water absorbs with its most prominent peak at 1.70 eV, where its cross-section for each volume is 33 μm² per μm³ and ε is −3.7 + 5.4i for the polarisation that absorbs most. By 5 eV that cross-section has risen further, to 69. The sphere's plasmon needs ε₁ near −3.5 and a small ε₂.", "From 5.54 eV to 5.73 eV, ε₁ is negative for one polarisation and positive for another, and that is the widest of several such stretches. But to count as hyperbolic it has to be larger in size than ε₂ in both, and no such range is 0.05 eV wide. Within that stretch it comes nearest at 5.64 eV, where ε is −0.38 + 5.4i across c and 0.08 + 5.7i along c."]}, "run_times": {"this_property": ["r²SCAN single point with independent-particle optics (7 atoms, 500 k-points, 107 bands, k·p interpolation between the k-points): 64 s on 4 vCPUs (AMD EPYC)."]}}